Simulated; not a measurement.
{"formula": "BaPaNbO6", "space_group": "P-31c", "property": "electric field gradients and quadrupole couplings", "method": {"name": "r²SCAN", "program": "dft", "known_error": "In our tests on 74 crystals, 83 quadrupole couplings of various elements lay typically 10% from the measured ones, and within 25% four times in five, though small ones can be far off."}, "notes": ["The gradients are for atoms at rest. Vzz is the tensor's principal value of largest size. A coupling is the size of eQVzz/h, for the isotope's tabulated quadrupole moment Q (Stone, IAEA, INDC(NDS)-0833, 2021). The gradients are calculated with harder PAW data than usual, which can change the gradients at elements other than Pa by about a tenth.", "Spin–orbit coupling is left out, which can move the gradients at and beside Pa. In our tests it moved some heavy elements' by next to nothing, and Bi's in Bi₂Se₃ by over half.", "The remaining notes are on the crystal's structure and ground state.", "Few compounds of Pa have been made, so a missing competing phase is likelier than usual.", "Where empty 5f levels set the gap, that in r²SCAN can be far narrower than a hybrid functional's, and we haven't tested it against measurement.", "With spin–orbit coupling a gap in r²SCAN is usually too narrow, so it needn't be nearer the real one than the gap without."], "caution": "Some of these results are doubtful; see the notes after them.", "values": {"sites": {"Ba": {"Vzz_1e21_V_per_m2": -2.45, "asymmetry": 0.0, "isotope": "137Ba", "quadrupole_coupling_size_MHz": 14.0, "highest_NQR_line_MHz": 6.98}, "Pa": {"Vzz_1e21_V_per_m2": 39.4, "asymmetry": 0.0, "Vzz_axis": "along c"}, "Nb": {"Vzz_1e21_V_per_m2": 0.84, "asymmetry": 0.0, "isotope": "93Nb", "quadrupole_coupling_size_MHz": 6.53, "highest_NQR_line_MHz": 1.09}, "O": {"Vzz_1e21_V_per_m2": -1.02, "asymmetry": 0.8, "isotope": "17O", "quadrupole_coupling_size_MHz": 0.631, "highest_NQR_line_MHz": 0.172}}}, "structure": {"cell": {"a": 5.679, "c": 11.046}, "sites": [["Ba", "2b", 0, 0, 0], ["Pa", "2c", "1/3", "2/3", 0.25], ["Nb", "2d", "2/3", "1/3", 0.25], ["O", "12i", 0.0225, 0.3943, 0.6501]], "relaxed_in": "r²SCAN", "starting_structure": "a calculated one from the Alexandria database"}, "ground_state": {"method": "r²SCAN", "program": "dft", "energy_above_hull_meV_per_atom": 53, "magnetic_order": "none"}, "notes_on_the_results": {"notes": ["Where the asymmetry is near 1, Vzz's sign and axis say little."]}, "run_times": {"this_property": ["r²SCAN single point with electric field gradients (18 atoms, 196 k-points, 800 eV cutoff): 57 s on 4 vCPUs (Intel Xeon)."]}}